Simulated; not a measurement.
{"material": "amorphous Zn₀.₇Sc₀.₃O₀.₇N₀.₃ on 4H-SiC", "family": "amorphous insulators on GaN and silicon carbide", "design": {"channel": "4H-SiC", "host": "Zn", "guest": "Sc", "share": 0.3, "nitrogen": 0.3}, "what": "one periodic stack of amorphous Zn₀.₇Sc₀.₃O₀.₇N₀.₃ and 4H-SiC(0001), with two interfaces", "formula": "Sc19Zn44C120H24N23O50Si120", "method": "Quenched from the melt with the learned potential PET-MAD, and partly relaxed in r²SCAN with the channel's inner planes held. The barriers use this stack's line-up, HSE06 edges for the channel, and dielectric-dependent PBE0 edges for the vibrating glass. The channel is two mirrored halves, whose backs are capped with hydrogen and face each other across a gap.", "check_against_measurements": {"summary": "Barriers for holes were compared with 18 photoemission values from three groups, mostly of simple oxides on GaN. A change of insulator within one group's values was 0.63 eV off, against 1.03 eV for predicting no change, but among the metal oxides alone it was hardly better than predicting no change. Barriers for electrons failed the same check (1.6 eV off, no better than no change), and oxynitrides, the interface's own dipole and the other properties are unchecked.", "properties": {"barrier for holes": {"bar": "missed, with an error in a change of 0.63 eV, where 0.5 was allowed and predicting no change gives 1.03", "least_change_taken_as_resolved": "0.65 eV"}}, "failed": {"barrier for electrons": "an error in a change of 1.63 eV, against a bar of 0.50 and 1.60 for predicting no change"}}, "known_limit": "Against 12 measured cases on GaN and SiC, ten of this method's conduction edges were within about 0.8 eV, as often high as low. MgO's was about 3 eV too low, and that of an oxide of Al and Ti 1.5 eV too high. So a change in the barrier for electrons between insulators was no better than predicting none.", "caveats": ["By our own rule, a cell is partly crystallised if its cations' strongest Bragg peak is over half a perfect crystal's. Glassy ones have 0.15 to 0.4 of it, and some lie between.", "The hybrid's gaps of these glasses can miss those of real films by about 2 eV either way. Silica's is 9.9 eV against a measured 8.9 (Afanas'ev and Stesmans, 2000), and MgO's barriers on GaN are 2.3 eV for holes and 0.1 for electrons, against a measured 1.2 and 2.8 (Supardan and colleagues, 2019)."], "quench_ps": 14.4, "partly_crystallised": false, "strongest_bragg_peak_of_the_cations": 0.449, "barriers_ev": {"electrons": -0.897, "holes": 0.609}, "r2scan_gap_at_one_k_point_ev": 0.051, "largest_force_left_ev_angstrom": 0.048, "structure_from_learned_potential": {"lattice_angstrom": [[9.228, 5.328, 0.0], [-9.228, 5.328, 0.0], [0.0, 0.0, 47.489]], "sites_fractional": [["Si", 0.998, 0.5001, 0.5769], ["Si", 0.166, 0.8385, 0.5771], ["Si", 0.995, 0.0, 0.5794], ["Si", 0.1681, 0.3391, 0.5774], ["Si", 0.3326, 0.6723, 0.5787], ["Si", 0.3324, 0.1732, 0.5783], ["Si", 0.5007, 0.5044, 0.5772], ["Si", 0.6651, 0.8324, 0.5766], ["Si", 0.5001, 0.0039, 0.576], ["Si", 0.6669, 0.3343, 0.5767], ["Si", 0.8329, 0.6691, 0.5786], ["Si", 0.8331, 0.1682, 0.577], ["C", 0.1651, 0.6692, 0.5646], ["C", 0.3327, 0.0045, 0.564], ["C", 0.1638, 0.169, 0.5648], ["C", 0.3338, 0.505, 0.5644], ["C", 0.4992, 0.8353, 0.564], ["C", 0.5006, 0.3367, 0.5642], ["C", 0.6671, 0.6679, 0.5636], ["C", 0.8311, 0.0009, 0.5642], ["C", 0.6678, 0.169, 0.5634], ["C", 0.8329, 0.5018, 0.564], ["C", 0.9988, 0.8358, 0.5644], ["C", 0.9998, 0.3349, 0.5639], ["Si", 0.1664, 0.6671, 0.5244], ["Si", 0.3328, 0.0008, 0.5242], ["Si", 0.1659, 0.1667, 0.5248], ["Si", 0.3335, 0.501, 0.5244], ["Si", 0.4996, 0.8332, 0.5242], ["Si", 0.4999, 0.3339, 0.5243], ["Si", 0.6669, 0.6667, 0.5241], ["Si", 0.8332, 0.0001, 0.5244], ["Si", 0.667, 0.167, 0.5239], ["Si", 0.8333, 0.5006, 0.5242], ["Si", 0.9996, 0.8339, 0.5246], ["Si", 1.0, 0.3334, 0.5241], ["C", 0.1667, 0.5, 0.5109], ["C", 0.3333, 0.8333, 0.5109], ["C", 0.1667, 1.0, 0.5109], ["C", 0.3333, 0.3333, 0.5109], ["C", 0.5, 0.6667, 0.5109], ["C", 0.5, 0.1667, 0.5109], ["C", 0.6667, 0.5, 0.5109], ["C", 0.8333, 0.8333, 0.5109], ["C", 0.6667, 1.0, 0.5109], ["C", 0.8333, 0.3333, 0.5109], ["C", 0.0, 0.6667, 0.5109], ["C", 0.0, 0.1667, 0.5109], ["Si", 0.1667, 0.5, 0.471], ["Si", 0.3333, 0.8333, 0.471], ["Si", 0.1667, 1.0, 0.471], ["Si", 0.3333, 0.3333, 0.471], ["Si", 0.5, 0.6667, 0.471], ["Si", 0.5, 0.1667, 0.471], ["Si", 0.6667, 0.5, 0.471], ["Si", 0.8333, 0.8333, 0.471], ["Si", 0.6667, 1.0, 0.471], ["Si", 0.8333, 0.3333, 0.471], ["Si", 0.0, 0.6667, 0.471], ["Si", 0.0, 0.1667, 0.471], ["C", 0.1667, 0.6667, 0.4577], ["C", 0.3333, 0.0, 0.4577], ["C", 0.1667, 0.1667, 0.4577], ["C", 0.3333, 0.5, 0.4577], ["C", 0.5, 0.8333, 0.4577], ["C", 0.5, 0.3333, 0.4577], ["C", 0.6667, 0.6667, 0.4577], ["C", 0.8333, 0.0, 0.4577], ["C", 0.6667, 0.1667, 0.4577], ["C", 0.8333, 0.5, 0.4577], ["C", 0.0, 0.8333, 0.4577], ["C", 0.0, 0.3333, 0.4577], ["Si", 0.1667, 0.6667, 0.418], ["Si", 0.3333, 0.0, 0.418], ["Si", 0.1667, 0.1667, 0.418], ["Si", 0.3333, 0.5, 0.418], ["Si", 0.5, 0.8333, 0.418], ["Si", 0.5, 0.3333, 0.418], ["Si", 0.6667, 0.6667, 0.418], ["Si", 0.8333, 0.0, 0.418], ["Si", 0.6667, 0.1667, 0.418], ["Si", 0.8333, 0.5, 0.418], ["Si", 0.0, 0.8333, 0.418], ["Si", 0.0, 0.3333, 0.418], ["C", 1.0, 0.5, 0.4049], ["C", 0.1667, 0.8333, 0.4049], ["C", 0.0, 0.0, 0.4049], ["C", 0.1667, 0.3333, 0.4049], ["C", 0.3333, 0.6667, 0.4049], ["C", 0.3333, 0.1667, 0.4049], ["C", 0.5, 0.5, 0.4049], ["C", 0.6667, 0.8333, 0.4049], ["C", 0.5, 1.0, 0.4049], ["C", 0.6667, 0.3333, 0.4049], ["C", 0.8333, 0.6667, 0.4049], ["C", 0.8333, 0.1667, 0.4049], ["Si", 1.0, 0.5, 0.365], ["Si", 0.1667, 0.8333, 0.365], ["Si", 0.0, 0.0, 0.365], ["Si", 0.1667, 0.3333, 0.365], ["Si", 0.3333, 0.6667, 0.365], ["Si", 0.3333, 0.1667, 0.365], ["Si", 0.5, 0.5, 0.365], ["Si", 0.6667, 0.8333, 0.365], ["Si", 0.5, 1.0, 0.365], ["Si", 0.6667, 0.3333, 0.365], ["Si", 0.8333, 0.6667, 0.365], ["Si", 0.8333, 0.1667, 0.365], ["C", 0.1667, 0.6667, 0.3517], ["C", 0.3333, 0.0, 0.3517], ["C", 0.1667, 0.1667, 0.3517], ["C", 0.3333, 0.5, 0.3517], ["C", 0.5, 0.8333, 0.3517], ["C", 0.5, 0.3333, 0.3517], ["C", 0.6667, 0.6667, 0.3517], ["C", 0.8333, 0.0, 0.3517], ["C", 0.6667, 0.1667, 0.3517], ["C", 0.8333, 0.5, 0.3517], ["C", 0.0, 0.8333, 0.3517], ["C", 0.0, 0.3333, 0.3517], ["H", 0.1667, 0.6667, 0.3292], ["H", 0.3333, 0.0, 0.3292], ["H", 0.1667, 0.1667, 0.3292], ["H", 0.3333, 0.5, 0.3292], ["H", 0.5, 0.8333, 0.3292], ["H", 0.5, 0.3333, 0.3292], ["H", 0.6667, 0.6667, 0.3292], ["H", 0.8333, 0.0, 0.3292], ["H", 0.6667, 0.1667, 0.3292], ["H", 0.8333, 0.5, 0.3292], ["H", 0.0, 0.8333, 0.3292], ["H", 0.0, 0.3333, 0.3292], ["Si", 0.9994, 0.4961, 0.9994], ["Si", 0.1668, 0.8334, 0.9987], ["Si", 0.999, 0.0031, 0.0003], ["Si", 0.1641, 0.3336, 0.9995], ["Si", 0.3323, 0.6659, 0.9998], ["Si", 0.3367, 0.1708, 0.9985], ["Si", 0.5021, 0.5018, 0.0014], ["Si", 0.6633, 0.8307, 0.998], ["Si", 0.4971, 0.0019, 0.0001], ["Si", 0.6699, 0.3381, 0.0001], ["Si", 0.8352, 0.6708, 0.9992], ["Si", 0.8274, 0.1649, 0.9982], ["C", 0.1654, 0.6657, 0.0126], ["C", 0.3314, 0.0016, 0.0129], ["C", 0.1685, 0.1682, 0.0129], ["C", 0.3332, 0.5008, 0.0134], ["C", 0.4984, 0.8341, 0.0127], ["C", 0.5014, 0.3343, 0.0134], ["C", 0.6675, 0.6684, 0.0135], ["C", 0.8302, 0.9992, 0.0125], ["C", 0.6644, 0.1682, 0.0131], ["C", 0.836, 0.5028, 0.0131], ["C", 0.0019, 0.8366, 0.013], ["C", 0.9962, 0.3303, 0.0132], ["Si", 0.1663, 0.6665, 0.0526], ["Si", 0.3326, 0.0004, 0.0526], ["Si", 0.1672, 0.1668, 0.0526], ["Si", 0.3331, 0.5002, 0.0529], ["Si", 0.4999, 0.8334, 0.0526], ["Si", 0.5, 0.3329, 0.053], ["Si", 0.6672, 0.6675, 0.0528], ["Si", 0.8326, 0.9998, 0.0523], ["Si", 0.6666, 0.167, 0.0527], ["Si", 0.834, 0.5005, 0.0527], ["Si", 0.0005, 0.834, 0.0526], ["Si", 0.999, 0.3325, 0.0526], ["C", 0.1667, 0.5, 0.0662], ["C", 0.3333, 0.8333, 0.0662], ["C", 0.1667, 1.0, 0.0662], ["C", 0.3333, 0.3333, 0.0662], ["C", 0.5, 0.6667, 0.0662], ["C", 0.5, 0.1667, 0.0662], ["C", 0.6667, 0.5, 0.0662], ["C", 0.8333, 0.8333, 0.0662], ["C", 0.6667, 1.0, 0.0662], ["C", 0.8333, 0.3333, 0.0662], ["C", 0.0, 0.6667, 0.0662], ["C", 0.0, 0.1667, 0.0662], ["Si", 0.1667, 0.5, 0.106], ["Si", 0.3333, 0.8333, 0.106], ["Si", 0.1667, 1.0, 0.106], ["Si", 0.3333, 0.3333, 0.106], ["Si", 0.5, 0.6667, 0.106], ["Si", 0.5, 0.1667, 0.106], ["Si", 0.6667, 0.5, 0.106], ["Si", 0.8333, 0.8333, 0.106], ["Si", 0.6667, 1.0, 0.106], ["Si", 0.8333, 0.3333, 0.106], ["Si", 0.0, 0.6667, 0.106], ["Si", 0.0, 0.1667, 0.106], ["C", 0.1667, 0.6667, 0.1193], ["C", 0.3333, 0.0, 0.1193], ["C", 0.1667, 0.1667, 0.1193], ["C", 0.3333, 0.5, 0.1193], ["C", 0.5, 0.8333, 0.1193], ["C", 0.5, 0.3333, 0.1193], ["C", 0.6667, 0.6667, 0.1193], ["C", 0.8333, 0.0, 0.1193], ["C", 0.6667, 0.1667, 0.1193], ["C", 0.8333, 0.5, 0.1193], ["C", 0.0, 0.8333, 0.1193], ["C", 0.0, 0.3333, 0.1193], ["Si", 0.1667, 0.6667, 0.1591], ["Si", 0.3333, 0.0, 0.1591], ["Si", 0.1667, 0.1667, 0.1591], ["Si", 0.3333, 0.5, 0.1591], ["Si", 0.5, 0.8333, 0.1591], ["Si", 0.5, 0.3333, 0.1591], ["Si", 0.6667, 0.6667, 0.1591], ["Si", 0.8333, 0.0, 0.1591], ["Si", 0.6667, 0.1667, 0.1591], ["Si", 0.8333, 0.5, 0.1591], ["Si", 0.0, 0.8333, 0.1591], ["Si", 0.0, 0.3333, 0.1591], ["C", 1.0, 0.5, 0.1722], ["C", 0.1667, 0.8333, 0.1722], ["C", 0.0, 0.0, 0.1722], ["C", 0.1667, 0.3333, 0.1722], ["C", 0.3333, 0.6667, 0.1722], ["C", 0.3333, 0.1667, 0.1722], ["C", 0.5, 0.5, 0.1722], ["C", 0.6667, 0.8333, 0.1722], ["C", 0.5, 1.0, 0.1722], ["C", 0.6667, 0.3333, 0.1722], ["C", 0.8333, 0.6667, 0.1722], ["C", 0.8333, 0.1667, 0.1722], ["Si", 1.0, 0.5, 0.2121], ["Si", 0.1667, 0.8333, 0.2121], ["Si", 0.0, 0.0, 0.2121], ["Si", 0.1667, 0.3333, 0.2121], ["Si", 0.3333, 0.6667, 0.2121], ["Si", 0.3333, 0.1667, 0.2121], ["Si", 0.5, 0.5, 0.2121], ["Si", 0.6667, 0.8333, 0.2121], ["Si", 0.5, 1.0, 0.2121], ["Si", 0.6667, 0.3333, 0.2121], ["Si", 0.8333, 0.6667, 0.2121], ["Si", 0.8333, 0.1667, 0.2121], ["C", 0.1667, 0.6667, 0.2254], ["C", 0.3333, 0.0, 0.2254], ["C", 0.1667, 0.1667, 0.2254], ["C", 0.3333, 0.5, 0.2254], ["C", 0.5, 0.8333, 0.2254], ["C", 0.5, 0.3333, 0.2254], ["C", 0.6667, 0.6667, 0.2254], ["C", 0.8333, 0.0, 0.2254], ["C", 0.6667, 0.1667, 0.2254], ["C", 0.8333, 0.5, 0.2254], ["C", 0.0, 0.8333, 0.2254], ["C", 0.0, 0.3333, 0.2254], ["H", 0.1667, 0.6667, 0.2479], ["H", 0.3333, 0.0, 0.2479], ["H", 0.1667, 0.1667, 0.2479], ["H", 0.3333, 0.5, 0.2479], ["H", 0.5, 0.8333, 0.2479], ["H", 0.5, 0.3333, 0.2479], ["H", 0.6667, 0.6667, 0.2479], ["H", 0.8333, 0.0, 0.2479], ["H", 0.6667, 0.1667, 0.2479], ["H", 0.8333, 0.5, 0.2479], ["H", 0.0, 0.8333, 0.2479], ["H", 0.0, 0.3333, 0.2479], ["Zn", 0.9529, 0.235, 0.8784], ["Sc", 0.1837, 0.3423, 0.6973], ["N", 0.071, 0.4419, 0.7835], ["Zn", 0.5164, 0.4951, 0.689], ["O", 0.4465, 0.3375, 0.7686], ["O", 0.66, 0.8227, 0.6114], ["Sc", 0.0004, 0.3257, 0.6406], ["Zn", 0.1639, 0.6701, 0.6322], ["O", 0.9777, 0.6569, 0.7171], ["O", 0.3292, 0.6633, 0.9648], ["O", 0.1472, 0.4751, 0.6702], ["O", 0.0536, 0.1949, 0.6613], ["N", 0.8533, 0.8275, 0.7518], ["Zn", 0.8174, 0.9982, 0.8274], ["Zn", 0.317, 0.9175, 0.7468], ["Zn", 0.6815, 0.5258, 0.9439], ["Sc", 0.6713, 0.671, 0.6408], ["Zn", 0.9981, 0.6617, 0.9472], ["N", 0.6422, 0.3495, 0.8255], ["O", 0.9098, 0.1935, 0.8414], ["O", 0.5149, 0.9099, 0.9141], ["Sc", 0.4632, 0.5171, 0.8841], ["Zn", 0.5983, 0.2789, 0.7875], ["O", 0.0261, 0.6635, 0.6594], ["N", 0.6381, 0.2457, 0.9093], ["O", 0.6391, 0.5491, 0.7208], ["N", 0.9881, 0.6691, 0.8021], ["O", 0.002, 0.0107, 0.9651], ["O", 0.0297, 0.1575, 0.7166], ["Zn", 0.0456, 0.6682, 0.8886], ["O", 0.3716, 0.4727, 0.816], ["N", 0.1614, 0.3375, 0.9643], ["Zn", 0.816, 0.9931, 0.635], ["N", 0.351, 0.7683, 0.8228], ["Sc", 0.4995, 0.6969, 0.8191], ["O", 0.862, 0.6299, 0.8621], ["Sc", 0.8267, 0.4994, 0.6371], ["O", 0.1709, 0.3523, 0.6124], ["O", 0.7506, 0.4561, 0.7641], ["N", 0.3443, 0.1779, 0.9613], ["Zn", 0.6278, 0.1157, 0.7468], ["O", 0.2817, 0.482, 0.731], ["Zn", 0.4977, 0.8394, 0.6331], ["O", 0.9934, 0.4906, 0.6119], ["Zn", 0.5038, 0.9763, 0.6874], ["O", 0.1419, 0.974, 0.8016], ["O", 0.3198, 0.8586, 0.7054], ["Zn", 0.5418, 0.0617, 0.8904], ["Sc", 0.8272, 0.3271, 0.9347], ["O", 0.4801, 0.3522, 0.8689], ["Zn", 0.3419, 0.5267, 0.6348], ["N", 0.3337, 0.1834, 0.6143], ["O", 0.5025, 0.0105, 0.6105], ["N", 0.6562, 0.8239, 0.9621], ["Zn", 0.4958, 0.4087, 0.8278], ["O", 0.877, 0.9089, 0.9072], ["Zn", 0.6589, 0.9915, 0.9451], ["Sc", 0.9947, 0.5044, 0.6908], ["Sc", 0.7074, 0.4506, 0.8874], ["Sc", 0.0408, 0.8342, 0.8348], ["O", 0.1489, 0.9804, 0.6737], ["O", 0.6542, 0.9085, 0.8039], ["Sc", 0.6858, 0.8738, 0.7613], ["N", 0.3317, 0.6821, 0.6151], ["N", 0.8292, 0.6656, 0.6143], ["Zn", 0.0221, 0.006, 0.7391], ["Zn", 0.353, 0.8938, 0.8532], ["N", 0.9953, 0.3064, 0.9131], ["Zn", 0.171, 0.003, 0.9516], ["Sc", 0.1628, 0.4823, 0.9343], ["Zn", 0.5875, 0.3579, 0.7348], ["Zn", 0.5112, 0.1888, 0.9426], ["N", 0.984, 0.9968, 0.6154], ["Sc", 0.9817, 0.5517, 0.757], ["O", 0.1534, 0.2246, 0.7701], ["Zn", 0.9954, 0.3277, 0.8138], ["Zn", 0.6451, 0.8322, 0.6888], ["Sc", 0.3359, 0.8198, 0.9391], ["Zn", 0.4614, 0.9381, 0.8012], ["Zn", 0.6632, 0.1539, 0.6381], ["Zn", 0.5235, 0.1927, 0.8518], ["Zn", 0.5, 0.3317, 0.6332], ["O", 0.1886, 0.6672, 0.9145], ["N", 0.1721, 0.8325, 0.9623], ["O", 0.1635, 0.8385, 0.8666], ["N", 0.641, 0.9738, 0.6598], ["Zn", 0.9768, 0.0128, 0.6822], ["N", 0.8141, 0.1637, 0.9626], ["Zn", 0.1233, 0.8079, 0.6923], ["O", 0.2154, 0.7151, 0.7574], ["N", 0.6444, 0.5803, 0.9066], ["Zn", 0.9746, 0.8132, 0.7797], ["O", 0.4888, 0.0028, 0.9656], ["Sc", 0.7813, 0.7688, 0.878], ["O", 0.4617, 0.1143, 0.6622], ["Zn", 0.3495, 0.6897, 0.73], ["Zn", 0.3276, 0.341, 0.9482], ["O", 0.6771, 0.3492, 0.9654], ["Zn", 0.9891, 0.1788, 0.9451], ["O", 0.6449, 0.4772, 0.6581], ["Zn", 0.1767, 0.6538, 0.8003], ["O", 0.9999, 0.4886, 0.9645], ["O", 0.5415, 0.6555, 0.7757], ["O", 0.8937, 0.8916, 0.8434], ["O", 0.1703, 0.8454, 0.6123], ["Zn", 0.1593, 0.161, 0.6309], ["O", 0.5764, 0.6874, 0.8575], ["Zn", 0.8296, 0.8343, 0.9438], ["Sc", 0.9955, 0.2636, 0.7523], ["O", 0.7911, 0.1009, 0.7578], ["Zn", 0.335, 0.0171, 0.6307], ["N", 0.5538, 0.1811, 0.7163], ["O", 0.9692, 0.4018, 0.7273], ["O", 0.5052, 0.4982, 0.9669], ["O", 0.8882, 0.5275, 0.9139], ["N", 0.4676, 0.0708, 0.775], ["Zn", 0.6813, 0.6014, 0.7619], ["Sc", 0.3272, 0.4402, 0.7722], ["Sc", 0.338, 0.1174, 0.6957], ["Zn", 0.6928, 0.2677, 0.6892], ["Zn", 0.5131, 0.6573, 0.9422], ["O", 0.3536, 0.5008, 0.9194], ["N", 0.8406, 0.3445, 0.6637], ["O", 0.8352, 0.1726, 0.612], ["O", 0.671, 0.3288, 0.6115], ["N", 0.814, 0.8163, 0.6756], ["N", 0.8404, 0.6781, 0.9638], ["Sc", 0.2758, 0.1282, 0.7748], ["O", 0.345, 0.3043, 0.6893], ["O", 0.4871, 0.6269, 0.6651], ["Zn", 0.823, 0.5251, 0.8215], ["Zn", 0.8299, 0.7197, 0.7106], ["Zn", 0.9924, 0.8347, 0.6345], ["O", 0.2199, 0.0329, 0.7362], ["O", 0.5602, 0.8362, 0.7258], ["O", 0.5011, 0.5101, 0.612]]}, "structure_after_r2scan": {"lattice_angstrom": [[9.228, 5.328, 0.0], [-9.228, 5.328, 0.0], [0.0, 0.0, 47.489]], "sites_fractional": [["Si", 0.9984, 0.4978, 0.5766], ["Si", 0.1668, 0.8363, 0.5767], ["Si", 0.9954, 0.9985, 0.5786], ["Si", 0.1685, 0.3368, 0.5772], ["Si", 0.3331, 0.6695, 0.5785], ["Si", 0.3324, 0.1707, 0.5779], ["Si", 0.5007, 0.5022, 0.5774], ["Si", 0.6654, 0.8302, 0.5764], ["Si", 0.5012, 0.0019, 0.5758], ["Si", 0.6672, 0.3322, 0.5765], ["Si", 0.8339, 0.668, 0.5784], ["Si", 0.833, 0.1664, 0.5766], ["C", 0.1655, 0.6672, 0.5645], ["C", 0.3335, 0.0026, 0.5639], ["C", 0.1644, 0.1674, 0.5645], ["C", 0.3342, 0.5028, 0.5644], ["C", 0.4996, 0.8334, 0.5639], ["C", 0.5008, 0.3351, 0.5642], ["C", 0.6673, 0.6659, 0.5637], ["C", 0.8311, 0.9992, 0.564], ["C", 0.6679, 0.1674, 0.5633], ["C", 0.8332, 0.5002, 0.5641], ["C", 0.9999, 0.8344, 0.5642], ["C", 0.0002, 0.3329, 0.5638], ["Si", 0.1665, 0.6667, 0.5244], ["Si", 0.333, 0.0006, 0.5242], ["Si", 0.166, 0.1664, 0.5245], ["Si", 0.3336, 0.5007, 0.5244], ["Si", 0.4997, 0.8328, 0.5241], ["Si", 0.5, 0.3336, 0.5243], ["Si", 0.6669, 0.6662, 0.5242], ["Si", 0.833, 0.9998, 0.5242], ["Si", 0.667, 0.1668, 0.5238], ["Si", 0.8332, 0.5004, 0.5242], ["Si", 0.9998, 0.8336, 0.5244], ["Si", 0.0001, 0.333, 0.524], ["C", 0.1667, 0.5, 0.5109], ["C", 0.3333, 0.8333, 0.5109], ["C", 0.1667, 1.0, 0.5109], ["C", 0.3333, 0.3333, 0.5109], ["C", 0.5, 0.6667, 0.5109], ["C", 0.5, 0.1667, 0.5109], ["C", 0.6667, 0.5, 0.5109], ["C", 0.8333, 0.8333, 0.5109], ["C", 0.6667, 1.0, 0.5109], ["C", 0.8333, 0.3333, 0.5109], ["C", 0.0, 0.6667, 0.5109], ["C", 0.0, 0.1667, 0.5109], ["Si", 0.1667, 0.5, 0.471], ["Si", 0.3333, 0.8333, 0.471], ["Si", 0.1667, 1.0, 0.471], ["Si", 0.3333, 0.3333, 0.471], ["Si", 0.5, 0.6667, 0.471], ["Si", 0.5, 0.1667, 0.471], ["Si", 0.6667, 0.5, 0.471], ["Si", 0.8333, 0.8333, 0.471], ["Si", 0.6667, 1.0, 0.471], ["Si", 0.8333, 0.3333, 0.471], ["Si", 0.0, 0.6667, 0.471], ["Si", 0.0, 0.1667, 0.471], ["C", 0.1667, 0.6667, 0.4577], ["C", 0.3333, 0.0, 0.4577], ["C", 0.1667, 0.1667, 0.4577], ["C", 0.3333, 0.5, 0.4577], ["C", 0.5, 0.8333, 0.4577], ["C", 0.5, 0.3333, 0.4577], ["C", 0.6667, 0.6667, 0.4577], ["C", 0.8333, 0.0, 0.4577], ["C", 0.6667, 0.1667, 0.4577], ["C", 0.8333, 0.5, 0.4577], ["C", 0.0, 0.8333, 0.4577], ["C", 0.0, 0.3333, 0.4577], ["Si", 0.1667, 0.6667, 0.418], ["Si", 0.3333, 0.0, 0.418], ["Si", 0.1667, 0.1667, 0.418], ["Si", 0.3333, 0.5, 0.418], ["Si", 0.5, 0.8333, 0.418], ["Si", 0.5, 0.3333, 0.418], ["Si", 0.6667, 0.6667, 0.418], ["Si", 0.8333, 0.0, 0.418], ["Si", 0.6667, 0.1667, 0.418], ["Si", 0.8333, 0.5, 0.418], ["Si", 0.0, 0.8333, 0.418], ["Si", 0.0, 0.3333, 0.418], ["C", 1.0, 0.5, 0.4049], ["C", 0.1667, 0.8333, 0.4049], ["C", 0.0, 0.0, 0.4049], ["C", 0.1667, 0.3333, 0.4049], ["C", 0.3333, 0.6667, 0.4049], ["C", 0.3333, 0.1667, 0.4049], ["C", 0.5, 0.5, 0.4049], ["C", 0.6667, 0.8333, 0.4049], ["C", 0.5, 1.0, 0.4049], ["C", 0.6667, 0.3333, 0.4049], ["C", 0.8333, 0.6667, 0.4049], ["C", 0.8333, 0.1667, 0.4049], ["Si", 1.0, 0.5, 0.365], ["Si", 0.1667, 0.8333, 0.365], ["Si", 0.0, 0.0, 0.365], ["Si", 0.1667, 0.3333, 0.365], ["Si", 0.3333, 0.6667, 0.365], ["Si", 0.3333, 0.1667, 0.365], ["Si", 0.5, 0.5, 0.365], ["Si", 0.6667, 0.8333, 0.365], ["Si", 0.5, 1.0, 0.365], ["Si", 0.6667, 0.3333, 0.365], ["Si", 0.8333, 0.6667, 0.365], ["Si", 0.8333, 0.1667, 0.365], ["C", 0.1667, 0.6667, 0.3517], ["C", 0.3333, 0.0, 0.3517], ["C", 0.1667, 0.1667, 0.3517], ["C", 0.3333, 0.5, 0.3517], ["C", 0.5, 0.8333, 0.3517], ["C", 0.5, 0.3333, 0.3517], ["C", 0.6667, 0.6667, 0.3517], ["C", 0.8333, 0.0, 0.3517], ["C", 0.6667, 0.1667, 0.3517], ["C", 0.8333, 0.5, 0.3517], ["C", 0.0, 0.8333, 0.3517], ["C", 0.0, 0.3333, 0.3517], ["H", 0.1667, 0.6667, 0.3292], ["H", 0.3333, 0.0, 0.3292], ["H", 0.1667, 0.1667, 0.3292], ["H", 0.3333, 0.5, 0.3292], ["H", 0.5, 0.8333, 0.3292], ["H", 0.5, 0.3333, 0.3292], ["H", 0.6667, 0.6667, 0.3292], ["H", 0.8333, 0.0, 0.3292], ["H", 0.6667, 0.1667, 0.3292], ["H", 0.8333, 0.5, 0.3292], ["H", 0.0, 0.8333, 0.3292], ["H", 0.0, 0.3333, 0.3292], ["Si", 0.0003, 0.4943, 0.9996], ["Si", 0.1665, 0.8311, 0.9991], ["Si", 0.9998, 0.0017, 0.0004], ["Si", 0.1655, 0.3324, 0.9997], ["Si", 0.3327, 0.6638, 0.9997], ["Si", 0.3372, 0.1693, 0.9985], ["Si", 0.5015, 0.4996, 0.0011], ["Si", 0.6654, 0.8289, 0.9984], ["Si", 0.4974, 0.9999, 0.0001], ["Si", 0.6696, 0.3353, 0.0001], ["Si", 0.8364, 0.6701, 0.9997], ["Si", 0.8283, 0.163, 0.9988], ["C", 0.1659, 0.6638, 0.0126], ["C", 0.3317, 0.9997, 0.0128], ["C", 0.1685, 0.1663, 0.0129], ["C", 0.3338, 0.4995, 0.0133], ["C", 0.4989, 0.8322, 0.0125], ["C", 0.5017, 0.3329, 0.0132], ["C", 0.6669, 0.6655, 0.0136], ["C", 0.8308, 0.9969, 0.0127], ["C", 0.6642, 0.1661, 0.0131], ["C", 0.8361, 0.5006, 0.0129], ["C", 0.0017, 0.8351, 0.0132], ["C", 0.9965, 0.3286, 0.0133], ["Si", 0.1665, 0.6662, 0.0526], ["Si", 0.3328, 0.0003, 0.0527], ["Si", 0.1673, 0.1666, 0.0527], ["Si", 0.3333, 0.5001, 0.0529], ["Si", 0.5002, 0.8331, 0.0526], ["Si", 0.5, 0.3327, 0.0529], ["Si", 0.6671, 0.667, 0.0531], ["Si", 0.8327, 0.9995, 0.0526], ["Si", 0.6664, 0.1667, 0.0528], ["Si", 0.834, 0.5004, 0.0528], ["Si", 0.0006, 0.8339, 0.0529], ["Si", 0.9992, 0.3323, 0.0528], ["C", 0.1667, 0.5, 0.0662], ["C", 0.3333, 0.8333, 0.0662], ["C", 0.1667, 1.0, 0.0662], ["C", 0.3333, 0.3333, 0.0662], ["C", 0.5, 0.6667, 0.0662], ["C", 0.5, 0.1667, 0.0662], ["C", 0.6667, 0.5, 0.0662], ["C", 0.8333, 0.8333, 0.0662], ["C", 0.6667, 1.0, 0.0662], ["C", 0.8333, 0.3333, 0.0662], ["C", 0.0, 0.6667, 0.0662], ["C", 0.0, 0.1667, 0.0662], ["Si", 0.1667, 0.5, 0.106], ["Si", 0.3333, 0.8333, 0.106], ["Si", 0.1667, 1.0, 0.106], ["Si", 0.3333, 0.3333, 0.106], ["Si", 0.5, 0.6667, 0.106], ["Si", 0.5, 0.1667, 0.106], ["Si", 0.6667, 0.5, 0.106], ["Si", 0.8333, 0.8333, 0.106], ["Si", 0.6667, 1.0, 0.106], ["Si", 0.8333, 0.3333, 0.106], ["Si", 0.0, 0.6667, 0.106], ["Si", 0.0, 0.1667, 0.106], ["C", 0.1667, 0.6667, 0.1193], ["C", 0.3333, 0.0, 0.1193], ["C", 0.1667, 0.1667, 0.1193], ["C", 0.3333, 0.5, 0.1193], ["C", 0.5, 0.8333, 0.1193], ["C", 0.5, 0.3333, 0.1193], ["C", 0.6667, 0.6667, 0.1193], ["C", 0.8333, 0.0, 0.1193], ["C", 0.6667, 0.1667, 0.1193], ["C", 0.8333, 0.5, 0.1193], ["C", 0.0, 0.8333, 0.1193], ["C", 0.0, 0.3333, 0.1193], ["Si", 0.1667, 0.6667, 0.1591], ["Si", 0.3333, 0.0, 0.1591], ["Si", 0.1667, 0.1667, 0.1591], ["Si", 0.3333, 0.5, 0.1591], ["Si", 0.5, 0.8333, 0.1591], ["Si", 0.5, 0.3333, 0.1591], ["Si", 0.6667, 0.6667, 0.1591], ["Si", 0.8333, 0.0, 0.1591], ["Si", 0.6667, 0.1667, 0.1591], ["Si", 0.8333, 0.5, 0.1591], ["Si", 0.0, 0.8333, 0.1591], ["Si", 0.0, 0.3333, 0.1591], ["C", 1.0, 0.5, 0.1722], ["C", 0.1667, 0.8333, 0.1722], ["C", 0.0, 0.0, 0.1722], ["C", 0.1667, 0.3333, 0.1722], ["C", 0.3333, 0.6667, 0.1722], ["C", 0.3333, 0.1667, 0.1722], ["C", 0.5, 0.5, 0.1722], ["C", 0.6667, 0.8333, 0.1722], ["C", 0.5, 1.0, 0.1722], ["C", 0.6667, 0.3333, 0.1722], ["C", 0.8333, 0.6667, 0.1722], ["C", 0.8333, 0.1667, 0.1722], ["Si", 1.0, 0.5, 0.2121], ["Si", 0.1667, 0.8333, 0.2121], ["Si", 0.0, 0.0, 0.2121], ["Si", 0.1667, 0.3333, 0.2121], ["Si", 0.3333, 0.6667, 0.2121], ["Si", 0.3333, 0.1667, 0.2121], ["Si", 0.5, 0.5, 0.2121], ["Si", 0.6667, 0.8333, 0.2121], ["Si", 0.5, 1.0, 0.2121], ["Si", 0.6667, 0.3333, 0.2121], ["Si", 0.8333, 0.6667, 0.2121], ["Si", 0.8333, 0.1667, 0.2121], ["C", 0.1667, 0.6667, 0.2254], ["C", 0.3333, 0.0, 0.2254], ["C", 0.1667, 0.1667, 0.2254], ["C", 0.3333, 0.5, 0.2254], ["C", 0.5, 0.8333, 0.2254], ["C", 0.5, 0.3333, 0.2254], ["C", 0.6667, 0.6667, 0.2254], ["C", 0.8333, 0.0, 0.2254], ["C", 0.6667, 0.1667, 0.2254], ["C", 0.8333, 0.5, 0.2254], ["C", 0.0, 0.8333, 0.2254], ["C", 0.0, 0.3333, 0.2254], ["H", 0.1667, 0.6667, 0.2479], ["H", 0.3333, 0.0, 0.2479], ["H", 0.1667, 0.1667, 0.2479], ["H", 0.3333, 0.5, 0.2479], ["H", 0.5, 0.8333, 0.2479], ["H", 0.5, 0.3333, 0.2479], ["H", 0.6667, 0.6667, 0.2479], ["H", 0.8333, 0.0, 0.2479], ["H", 0.6667, 0.1667, 0.2479], ["H", 0.8333, 0.5, 0.2479], ["H", 0.0, 0.8333, 0.2479], ["H", 0.0, 0.3333, 0.2479], ["Zn", 0.9575, 0.2222, 0.8786], ["Sc", 0.1834, 0.3242, 0.6963], ["N", 0.0853, 0.4208, 0.7833], ["Zn", 0.5173, 0.4779, 0.6885], ["O", 0.4383, 0.3036, 0.7703], ["O", 0.6615, 0.8183, 0.6113], ["Sc", 0.0028, 0.3197, 0.6393], ["Zn", 0.1648, 0.6673, 0.6311], ["O", 0.984, 0.6457, 0.7171], ["O", 0.3302, 0.6608, 0.9645], ["O", 0.1539, 0.4636, 0.6696], ["O", 0.0474, 0.1831, 0.6609], ["N", 0.8502, 0.8067, 0.7526], ["Zn", 0.827, 0.9801, 0.8267], ["Zn", 0.3116, 0.8889, 0.742], ["Zn", 0.681, 0.5157, 0.9446], ["Sc", 0.6711, 0.6654, 0.6406], ["Zn", 0.9984, 0.6556, 0.9469], ["N", 0.6393, 0.3197, 0.8234], ["O", 0.9221, 0.1743, 0.8416], ["O", 0.5163, 0.8927, 0.9151], ["Sc", 0.4649, 0.5051, 0.8833], ["Zn", 0.5742, 0.2288, 0.7876], ["O", 0.0286, 0.6512, 0.6595], ["N", 0.638, 0.2307, 0.9092], ["O", 0.6361, 0.5282, 0.721], ["N", 0.9916, 0.6404, 0.8002], ["O", 0.0015, 0.0062, 0.965], ["O", 0.0297, 0.1399, 0.7162], ["Zn", 0.0428, 0.6557, 0.8886], ["O", 0.3767, 0.4533, 0.8171], ["N", 0.1624, 0.3343, 0.9644], ["Zn", 0.816, 0.9905, 0.6341], ["N", 0.3517, 0.7456, 0.8228], ["Sc", 0.5034, 0.6792, 0.8183], ["O", 0.8699, 0.6228, 0.865], ["Sc", 0.83, 0.496, 0.6369], ["O", 0.1712, 0.3464, 0.6122], ["O", 0.7536, 0.4486, 0.7654], ["N", 0.3445, 0.1752, 0.961], ["Zn", 0.6231, 0.0889, 0.7439], ["O", 0.2749, 0.4437, 0.733], ["Zn", 0.4993, 0.836, 0.6323], ["O", 0.9946, 0.4865, 0.6117], ["Zn", 0.5115, 0.9747, 0.6856], ["O", 0.142, 0.9407, 0.8015], ["O", 0.3207, 0.8813, 0.7007], ["Zn", 0.5448, 0.0442, 0.8909], ["Sc", 0.8258, 0.3168, 0.9348], ["O", 0.4939, 0.3455, 0.8684], ["Zn", 0.3403, 0.5233, 0.636], ["N", 0.3325, 0.179, 0.6141], ["O", 0.5053, 0.007, 0.6103], ["N", 0.6589, 0.817, 0.9621], ["Zn", 0.5051, 0.3913, 0.827], ["O", 0.8788, 0.9044, 0.9069], ["Zn", 0.6594, 0.986, 0.9455], ["Sc", 0.0035, 0.4949, 0.69], ["Sc", 0.7094, 0.4424, 0.8878], ["Sc", 0.0345, 0.7972, 0.835], ["O", 0.1433, 0.9705, 0.6703], ["O", 0.6656, 0.8811, 0.8035], ["Sc", 0.6891, 0.8623, 0.7614], ["N", 0.3326, 0.6767, 0.6151], ["N", 0.8345, 0.6662, 0.6145], ["Zn", 0.0166, 0.9868, 0.7393], ["Zn", 0.3629, 0.8775, 0.8532], ["N", 0.9949, 0.2988, 0.913], ["Zn", 0.1718, 0.9999, 0.952], ["Sc", 0.1632, 0.4777, 0.9341], ["Zn", 0.5879, 0.3403, 0.737], ["Zn", 0.51, 0.1836, 0.942], ["N", 0.9838, 0.9938, 0.6149], ["Sc", 0.9947, 0.5413, 0.7552], ["O", 0.1407, 0.1877, 0.771], ["Zn", 0.011, 0.3061, 0.8138], ["Zn", 0.6381, 0.8161, 0.6886], ["Sc", 0.3341, 0.8155, 0.9397], ["Zn", 0.4337, 0.9014, 0.7982], ["Zn", 0.6652, 0.1514, 0.6378], ["Zn", 0.5323, 0.1781, 0.8527], ["Zn", 0.501, 0.3256, 0.6328], ["O", 0.1829, 0.6625, 0.9154], ["N", 0.1678, 0.8269, 0.9626], ["O", 0.1714, 0.8191, 0.865], ["N", 0.6448, 0.965, 0.6595], ["Zn", 0.9692, 0.9995, 0.6817], ["N", 0.8144, 0.1564, 0.963], ["Zn", 0.116, 0.7988, 0.6903], ["O", 0.2259, 0.6921, 0.7557], ["N", 0.6425, 0.5719, 0.9074], ["Zn", 0.9756, 0.7906, 0.7795], ["O", 0.4876, 0.9963, 0.9654], ["Sc", 0.7849, 0.7583, 0.8778], ["O", 0.4708, 0.1185, 0.6605], ["Zn", 0.3738, 0.6519, 0.7376], ["Zn", 0.3289, 0.3389, 0.9476], ["O", 0.6765, 0.3422, 0.9652], ["Zn", 0.9913, 0.1748, 0.9455], ["O", 0.6487, 0.4719, 0.6577], ["Zn", 0.1759, 0.6237, 0.801], ["O", 1.0, 0.484, 0.9647], ["O", 0.5226, 0.6322, 0.7732], ["O", 0.8988, 0.8702, 0.8428], ["O", 0.1714, 0.8421, 0.6121], ["Zn", 0.1604, 0.1545, 0.6315], ["O", 0.581, 0.6744, 0.8572], ["Zn", 0.8324, 0.8317, 0.9434], ["Sc", 0.9973, 0.2451, 0.7513], ["O", 0.7907, 0.0843, 0.7566], ["Zn", 0.3381, 0.0136, 0.6298], ["N", 0.5561, 0.1724, 0.7157], ["O", 0.9761, 0.389, 0.7267], ["O", 0.505, 0.4964, 0.9665], ["O", 0.8821, 0.5159, 0.9162], ["N", 0.4581, 0.0353, 0.7715], ["Zn", 0.678, 0.5905, 0.761], ["Sc", 0.3146, 0.4038, 0.7744], ["Sc", 0.3369, 0.098, 0.6942], ["Zn", 0.6954, 0.2677, 0.6888], ["Zn", 0.5171, 0.6522, 0.9401], ["O", 0.3496, 0.4919, 0.9181], ["N", 0.8446, 0.3388, 0.6634], ["O", 0.8353, 0.1691, 0.6118], ["O", 0.6725, 0.3271, 0.6114], ["N", 0.811, 0.8014, 0.6771], ["N", 0.8397, 0.6764, 0.9638], ["Sc", 0.2666, 0.0928, 0.7739], ["O", 0.3435, 0.2886, 0.6874], ["O", 0.4889, 0.6165, 0.6662], ["Zn", 0.813, 0.4774, 0.8095], ["Zn", 0.8282, 0.7008, 0.7108], ["Zn", 0.9981, 0.8367, 0.6342], ["O", 0.2105, 0.008, 0.7349], ["O", 0.5553, 0.8223, 0.7263], ["O", 0.5016, 0.5063, 0.6123]]}, "definitions": "The barrier for holes is the channel's valence edge less the insulator's, and that for electrons is the insulator's conduction edge less the channel's. By our own rule, the glass's valence edge passes over one filled level for every 20 anions, which in oxides usually puts it 0.2 to 0.7 eV under the highest, and with nitrogen can put it further. Its conduction edge passes over up to as many empty levels that are spread over fewer than ten atoms.", "run_times": ["r²SCAN and HSE06 on the channel's crystal (8 atoms): 8 s on 16 vCPUs (Intel Xeon).", "melt, quench and vibrations of the glass with PET-MAD, 6 runs (134 atoms): 1,525 to 3,620 s each on 4 vCPUs (AMD EPYC, Intel Xeon).", "r²SCAN relaxation of the glass in the DFT code, 6 runs (134 atoms): 184 to 1,358 s each on 16 vCPUs (Intel Xeon).", "levels of the glass in the DFT code, once with HSE06 and twice with dielectric-dependent PBE0, 6 runs (134 atoms): 688 to 2,129 s each on 16 vCPUs (Intel Xeon).", "melt and quench of the insulator on the channel with PET-MAD, 10 runs (304 atoms): 713 to 1,803 s each on 16 vCPUs (AMD EPYC, Intel Xeon).", "r²SCAN relaxation of the stack in the DFT code, 10 runs (400 atoms): 413 to 1,052 s each on 16 vCPUs (AMD EPYC, Intel Xeon)."]}